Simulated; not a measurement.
{"formula": "MnPd2Sn4", "space_group": "R-3m", "property": "plasma frequency and Fermi velocity", "method": {"name": "r²SCAN", "program": "The DFT code and BoltzTraP2 26.3.1", "known_error": "In our tests on 28 metals, its plasma frequencies missed the measured ones by 13% in the median and were mostly too high, most of all in the magnets Fe and FeSn, at 1.7 and 2.6 times the measured."}, "notes": ["BoltzTraP2 interpolated the bands from 512 irreducible k-points. The sums over the Fermi surface are at 300 K, without spin–orbit coupling. The plasma frequency is Drude's, unscreened. All electrons are taken to have one mean free path λ, which isn't calculated. Correlations that make electrons heavier are left out.", "These are the figures of the magnetic order that is given, and can change much with that order.", "The remaining notes are on the crystal's structure and ground state.", "r²SCAN puts grey tin, the reference for Sn, about 0.1 eV per atom too far below white tin, the metal (against the real difference in Mehl et al., arXiv:2010.07168). So a metal's formation energy can be about 0.1 eV too high for each Sn atom, as our fit to measured intermetallics also finds, with a wide scatter. That changes its energy above the hull only where elemental Sn is a competing phase.", "r²SCAN can give a metal moments that are too large, or that the real one lacks, and can choose the wrong order."], "values": {"plasma_frequency_eV": 4.62, "rms_fermi_velocity_1e5_m_per_s": 7.3, "resistivity_times_mean_free_path_1e-16_ohm_m2": 17.8, "lowest_plasma_frequency_eV": 3.11, "highest_plasma_frequency_eV": 5.21, "resistivity_times_mean_free_path_along_best_axis_1e-16_ohm_m2": 14.1, "resistivity_times_mean_free_path_along_worst_axis_1e-16_ohm_m2": 37.0}, "structure": {"cell": {"a": 4.356, "c": 27.633}, "sites": [["Mn", "3a", 0, 0, 0], ["Pd", "6c", 0, 0, 0.0962], ["Sn", "6c", 0, 0, 0.2005], ["Sn", "6c", 0, 0, 0.3846]], "relaxed_in": "r²SCAN", "starting_structure": "a calculated one from the Alexandria database"}, "ground_state": {"method": "r²SCAN", "program": "dft", "energy_above_hull_meV_per_atom": 12, "magnetic_order": "antiferromagnetic"}, "notes_on_the_results": {"notes": ["The plasma frequency is 5.21 eV in the ab plane and 3.11 along c, with a root mean square of 4.62. On their own k-mesh, these sums have 0.33 states per eV and atom at the Fermi level.", "The resistivity times λ is 14.1 × 10⁻¹⁶ Ω m² in the ab plane and 37.0 along c, with a harmonic mean of 17.8."]}, "run_times": {"this_property": ["r²SCAN single point with band energies, 7 runs (14 atoms, 361 k-points, spin-polarised): from 25 s (bands at 32 k-points) to 94 s (bands at 320 k-points) on 16 vCPUs (AMD EPYC), summing to 7.9 min.", "BoltzTraP2, band interpolation and Boltzmann transport, 4 runs (14 atoms, 24 bands): from 7 s (32 irreducible k-points) to 11 s (512 irreducible k-points) on 4 vCPUs, summing to 35 s.", "Together these used 2.2 vCPU-hours."]}}